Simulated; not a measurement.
{"formula": "C12H10O2", "space_group": "P-1", "property": "Bader charges", "method": {"name": "r²SCAN+rVV10, with Bader's analysis of the density", "program": "our DFT code", "known_error": "In our tests on over 100 crystals, our DFT code's and VASP's mean charges of an element differed by 0.01 e in the median, and by about 0.3 e at most, in perchlorates, where our DFT code's match a calculation with all the electrons."}, "notes": ["Sites are numbered by element in the order of the structure's list, and are given only where an element's atoms differ by 0.05 e or more.", "A Bader charge is not an oxidation state: in a salt it's usually smaller, and in an alloy it also counts how the atoms share the space.", "Our own script averages the atoms' charges, and gives any maximum of the density on a bond between two like atoms of a non-metal or metalloid to those atoms.", "The remaining notes are on the crystal's structure and ground state.", "In a crystal of molecules, the gap in r²SCAN+rVV10 was typically 35 to 45% narrower than by G₀W₀ in our tests."], "structure": {"cell": {"a": 6.522, "b": 7.251, "c": 9.47, "alpha": 95.62, "beta": 104, "gamma": 106.39}, "sites": [["C", "2i", 0.0239, 0.1024, 0.2353], ["C", "2i", 0.019, 0.1838, 0.3739], ["C", "2i", 0.0308, 0.6811, 0.3588], ["C", "2i", 0.0481, 0.6117, 0.2105], ["C", "2i", 0.1681, 0.0208, 0.8684], ["C", "2i", 0.176, 0.3769, 0.6238], ["C", "2i", 0.1873, 0.8635, 0.5969], ["C", "2i", 0.1928, 0.5124, 0.8708], ["C", "2i", 0.2284, 0.3179, 0.4854], ["C", "2i", 0.3267, 0.4961, 0.7615], ["C", "2i", 0.3712, 0.0647, 0.8353], ["C", "2i", 0.3814, 0.9847, 0.6992], ["H", "2i", 0.1085, 0.7369, 0.1586], ["H", "2i", 0.1677, 0.5307, 0.2181], ["H", "2i", 0.1832, 0.1409, 0.2106], ["H", "2i", 0.1615, 0.0854, 0.9747], ["H", "2i", 0.2072, 0.666, 0.8997], ["H", "2i", 0.2635, 0.4641, 0.972], ["H", "2i", 0.3015, 0.4446, 0.4389], ["H", "2i", 0.3561, 0.2447, 0.5078], ["H", "2i", 0.4641, 0.9837, 0.3311], ["H", "2i", 0.5205, 0.1619, 0.9153], ["O", "2i", 0.215, 0.7945, 0.4622], ["O", "2i", 0.4712, 0.4269, 0.212]], "relaxed_in": "r²SCAN+rVV10", "starting_structure": "a measured one from the Crystallography Open Database"}, "values": {"mean_charges_e": {"C": 0.15, "H": 0.06, "O": -1.22}, "charges_of_unlike_sites_e": {"C1": -0.05, "C2": 0.01, "C3": 0.49, "C4": 0.01, "C5": -0.04, "C6": 0.02, "C7": 0.39, "C8": -0.05, "C9": 0.04, "C10": 1.01, "C11": -0.02, "C12": 0.0, "H1": 0.03, "H2": 0.09, "H3": 0.08, "H4": 0.05, "H5": 0.04, "H6": 0.08, "H7": 0.06, "H8": 0.05, "H9": 0.08, "H10": 0.06}, "mean_basin_volumes_Å3": {"C": 9.2, "H": 6.2, "O": 16.3}}, "ground_state": {"method": "r²SCAN+rVV10", "program": "our DFT code", "energy_above_hull_meV_per_atom": 189, "magnetic_order": "none"}, "notes_on_the_results": {"notes": ["The remaining notes are on the crystal's structure and ground state.", "Its volume ends 7% smaller than in the measured structure from which it began. The calculation leaves out thermal and zero-point expansion."]}, "run_times": {"this_property": ["Our DFT code, r²SCAN+rVV10 single point with Bader charges (48 atoms, 96 k-points): 14 s on 16 vCPUs (AMD EPYC)."]}}